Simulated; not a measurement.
{"material": "amorphous Ta₀.₇La₀.₃O₂.₂ on monolayer MoSe₂", "family": "amorphous insulators on monolayer channels", "design": {"channel": "MoSe2", "host": "Ta", "guest": "La", "share": 0.3, "nitrogen": 0}, "what": "one periodic stack of amorphous Ta₀.₇La₀.₃O₂.₂ and monolayer MoSe₂, with two interfaces", "formula": "La11Mo12Ta25H8O83Se24", "method": "A stack is periodic, with one perfect trigonal prismatic sheet of 12 formula units between the two faces of a film of the insulator. The film was melted and quenched alone by the learned potential PET-MAD, with every mass set to 25 u, and four hydrogens on each face, which extra anions balance (two H₂O in an oxide). Restraints kept it within 21 Å, the anions apart, and each hydrogen on an anion near its face. That potential, with D3's dispersion, laid the sheet on the film and set the stack's height. Then r²SCAN+rVV10 relaxed its atoms for up to about eight steps at Γ, and r²SCAN at one other k-point lined up the sheet and the film's middle by the potentials at their atoms. The insulator's edges are medians over 6 cells of the glass alone, which PET-MAD quenched and r²SCAN relaxed. They are from PBE0 with 1/ε∞ of exact exchange, in one snapshot of PET-MAD's zero-point and 300 K vibrations. The sheet is cut from the 2H crystal, as r²SCAN+rVV10 relaxes that. Its edges are the free sheet's in HSE06, each moved as spin–orbit coupling moves r²SCAN's. The code is our DFT code, but for the crystal, the spin–orbit shifts and the glass's ε∞, which are VASP's.", "check_against_measurements": {"summary": "This method failed its check, against 20 barriers for holes by photoemission on MoS₂ and WS₂ of one or more layers. A change of insulator was 1.31 eV off (root mean square), where 0.5 was allowed and predicting no change gives 1.28. The values were 1.0 eV off, and the worst, one each of TiO₂ and ZnO, 2.5 eV. Three changes of channel on silica were 0.95 eV off, against 0.57. Six conduction edges by internal photoemission were from 0.4 eV too low to 1.4 eV too high. These figures are from before hydrogen was tethered to the anions in the melt. The channel's gap, which the barrier for electrons subtracts, is unchecked, as are the density, the permittivity and the bonds.", "properties": {}}, "caveats": ["The barriers rest on the dipoles of the film's faces, which the potential and the assumed amount of hydrogen set, and the standard errors leave that out. The potential feels no long-range field, and nothing keeps a film unpolarised. So a stack's barriers are for the film's middle, between faces whose own can differ by 2 eV. An insulator that is grown on a sheet may meet it quite differently, and its screening of the sheet's gap isn't included.", "A stack has a gap if r²SCAN gives it over 0.3 eV at its one k-point. The others are averaged in, and the mean is unsound if they are the majority.", "By our own rule, a cell is partly crystallised if its cations' strongest Bragg peak is over half a perfect crystal's. Glassy ones have 0.15 to 0.4 of it, and some lie between.", "The hybrid's gaps of these glasses can miss those of real films by about 2 eV either way. Silica's is 9.9 eV against a measured 8.9 (Afanas'ev and Stesmans, 2000).", "The quick quench leaves defects in some films, such as molecules of water, or silicon with under four anions."], "this_stack": {"electron_barrier_ev": 1.214, "hole_barrier_ev": 2.712, "r2scan_gap_at_one_k_point_ev": 2.003}, "mean_of_all_stacks": {"electron_barrier_ev": 1.493, "hole_barrier_ev": 2.435, "percent_with_a_gap": 100.0}, "partly_crystallised": false, "strongest_bragg_peak_of_the_cations": 0.152, "closest_pair_across_without_hydrogen": {"atoms": "Se–O", "angstrom": 3.05}, "hydrogens_on_no_anion": 0, "oxygens_with_two_or_more_hydrogens": 1, "quench_ps": 14.7, "structure_from_learned_potential": {"lattice_angstrom": [[11.46, 0.0, 0.0], [-5.73, 9.924, 0.0], [0.0, 0.0, 25.006]], "sites_fractional": [["Mo", 0.1749, 0.6687, 0.0706], ["Se", 0.8399, 0.3338, 0.0046], ["Se", 0.8415, 0.336, 0.1367], ["Mo", 0.3399, 0.0013, 0.0706], ["Se", 0.0088, 0.6665, 0.004], ["Se", 0.0071, 0.6696, 0.1356], ["Mo", 0.1736, 0.1678, 0.0697], ["Se", 0.8398, 0.8347, 0.0023], ["Se", 0.8378, 0.8327, 0.1328], ["Mo", 0.3408, 0.502, 0.0705], ["Se", 0.0079, 0.1696, 0.0028], ["Se", 0.0058, 0.1664, 0.1354], ["Mo", 0.5063, 0.8343, 0.0701], ["Se", 0.1753, 0.5026, 0.0047], ["Se", 0.1736, 0.5014, 0.1367], ["Mo", 0.5079, 0.3371, 0.0713], ["Se", 0.1751, 0.0021, 0.003], ["Se", 0.1716, 0.0003, 0.1359], ["Mo", 0.6716, 0.6665, 0.0683], ["Se", 0.3419, 0.3357, 0.0047], ["Se", 0.3388, 0.3341, 0.1367], ["Mo", 0.8394, 0.0014, 0.0686], ["Se", 0.5047, 0.6679, 0.0031], ["Se", 0.508, 0.6686, 0.136], ["Mo", 0.6738, 0.1681, 0.0711], ["Se", 0.3402, 0.8354, 0.0041], ["Se", 0.341, 0.8355, 0.1368], ["Mo", 0.8404, 0.5018, 0.0699], ["Se", 0.5077, 0.1713, 0.0067], ["Se", 0.5066, 0.1685, 0.1372], ["Mo", 0.0074, 0.8344, 0.0686], ["Se", 0.6737, 0.5, 0.003], ["Se", 0.675, 0.5044, 0.1364], ["Mo", 0.0079, 0.3353, 0.0701], ["Se", 0.6713, 0.0016, 0.0039], ["Se", 0.6742, 0.0003, 0.1361], ["O", 0.7511, 0.5623, 0.5274], ["Ta", 0.4149, 0.7976, 0.7659], ["O", 0.9633, 0.6857, 0.2657], ["Ta", 0.9029, 0.7082, 0.55], ["O", 0.7566, 0.0376, 0.5655], ["Ta", 0.7626, 0.1761, 0.6158], ["O", 0.5819, 0.5657, 0.8553], ["O", 0.8238, 0.0115, 0.3066], ["O", 0.482, 0.8524, 0.5623], ["O", 0.3403, 0.0974, 0.5302], ["Ta", 0.1707, 0.972, 0.5017], ["O", 0.437, 0.3828, 0.5118], ["O", 0.0667, 0.9143, 0.5664], ["O", 0.8625, 0.9621, 0.7447], ["O", 0.6352, 0.8026, 0.3649], ["O", 0.5191, 0.3834, 0.6121], ["Ta", 0.7868, 0.0661, 0.7268], ["Ta", 0.9142, 0.5402, 0.6481], ["Ta", 0.1393, 0.7293, 0.4347], ["O", 0.5201, 0.6382, 0.5505], ["O", 0.0449, 0.2072, 0.2842], ["O", 0.1066, 0.5764, 0.4709], ["O", 0.5999, 0.899, 0.7383], ["La", 0.0048, 0.1241, 0.5673], ["O", 0.1583, 0.9554, 0.7038], ["O", 0.8593, 0.6818, 0.6253], ["La", 0.6136, 0.3286, 0.5358], ["Ta", 0.3957, 0.0108, 0.8344], ["Ta", 0.5862, 0.6112, 0.3492], ["O", 0.0297, 0.0772, 0.3811], ["Ta", 0.4479, 0.78, 0.3517], ["Ta", 0.868, 0.6479, 0.3313], ["O", 0.5478, 0.9657, 0.3882], ["O", 0.343, 0.1389, 0.8105], ["Ta", 0.6603, 0.0496, 0.4444], ["O", 0.7198, 0.2293, 0.4117], ["La", 0.0191, 0.2025, 0.8433], ["O", 0.9446, 0.8487, 0.3407], ["O", 0.2559, 0.3362, 0.8715], ["O", 0.952, 0.4945, 0.801], ["O", 0.8204, 0.5371, 0.7099], ["O", 0.9085, 0.7075, 0.8955], ["O", 0.2596, 0.8455, 0.5131], ["O", 0.1607, 0.4215, 0.7858], ["O", 0.8092, 0.8249, 0.5356], ["La", 0.7731, 0.5439, 0.8222], ["Ta", 0.418, 0.9705, 0.5526], ["La", 0.3462, 0.0174, 0.3453], ["Ta", 0.0682, 0.2264, 0.4286], ["O", 0.2967, 0.7537, 0.3946], ["O", 0.0878, 0.7148, 0.6693], ["O", 0.1999, 0.0629, 0.2973], ["O", 0.4983, 0.5601, 0.4236], ["O", 0.799, 0.1333, 0.8824], ["O", 0.9304, 0.296, 0.5835], ["Ta", 0.0788, 0.5063, 0.7557], ["O", 0.1348, 0.1737, 0.7659], ["O", 0.6888, 0.1528, 0.6875], ["O", 0.0717, 0.0621, 0.4833], ["La", 0.1146, 0.484, 0.548], ["O", 0.5288, 0.4187, 0.3539], ["O", 0.2184, 0.8986, 0.863], ["Ta", 0.6447, 0.8297, 0.5516], ["Ta", 0.0308, 0.853, 0.8585], ["Ta", 0.5478, 0.7143, 0.6873], ["O", 0.8735, 0.1109, 0.6575], ["O", 0.9653, 0.7807, 0.7912], ["O", 0.6601, 0.8236, 0.6317], ["Ta", 0.0259, 0.0243, 0.3048], ["La", 0.8533, 0.2175, 0.3338], ["Ta", 0.6788, 0.188, 0.8684], ["O", 0.9889, 0.5972, 0.5725], ["O", 0.7867, 0.4497, 0.3382], ["O", 0.0174, 0.668, 0.379], ["O", 0.5762, 0.1794, 0.3213], ["O", 0.7547, 0.6551, 0.3923], ["La", 0.4014, 0.4339, 0.7986], ["O", 0.0138, 0.0005, 0.8706], ["O", 0.4287, 0.2019, 0.4001], ["O", 0.8438, 0.0939, 0.4274], ["O", 0.3821, 0.783, 0.6831], ["O", 0.2563, 0.3042, 0.4227], ["O", 0.0158, 0.4634, 0.6821], ["O", 0.6204, 0.3865, 0.4465], ["O", 0.7696, 0.3695, 0.6226], ["O", 0.2079, 0.9329, 0.4273], ["La", 0.9022, 0.8061, 0.7051], ["O", 0.4219, 0.8602, 0.2963], ["O", 0.5815, 0.4025, 0.7756], ["O", 0.7065, 0.6337, 0.2934], ["O", 0.052, 0.2817, 0.4985], ["O", 0.3621, 0.95, 0.7519], ["O", 0.0367, 0.3336, 0.3835], ["O", 0.2362, 0.3657, 0.5818], ["Ta", 0.2454, 0.1151, 0.7457], ["O", 0.3681, 0.2505, 0.7049], ["O", 0.4977, 0.0838, 0.8978], ["O", 0.4303, 0.8569, 0.8363], ["O", 0.3289, 0.9497, 0.6225], ["O", 0.4302, 0.6433, 0.7595], ["Ta", 0.4454, 0.3804, 0.4341], ["O", 0.5852, 0.1322, 0.589], ["O", 0.2131, 0.6919, 0.7607], ["La", 0.8482, 0.8725, 0.4263], ["O", 0.0082, 0.7699, 0.481], ["O", 0.4326, 0.5586, 0.6495], ["O", 0.9635, 0.9315, 0.2367], ["O", 0.4244, 0.6126, 0.3242], ["O", 0.0256, 0.4036, 0.8945], ["O", 0.6631, 0.6724, 0.7185], ["O", 0.6461, 0.885, 0.4773], ["O", 0.8751, 0.205, 0.7728], ["O", 0.5885, 0.132, 0.8026], ["Ta", 0.4239, 0.46, 0.5826], ["Ta", 0.2583, 0.8526, 0.6843], ["O", 0.7536, 0.3682, 0.8793], ["Ta", 0.6241, 0.3109, 0.3731], ["O", 0.5474, 0.0712, 0.4931], ["La", 0.6007, 0.3151, 0.6994], ["H", 0.9781, 0.7618, 0.2437], ["H", 0.1349, 0.2835, 0.2843], ["H", 0.7478, 0.9278, 0.3197], ["H", 0.8689, 0.8957, 0.23], ["H", 0.2873, 0.3224, 0.9055], ["H", 0.9514, 0.4183, 0.8849], ["H", 0.1065, 0.4853, 0.8849], ["H", 0.5848, 0.6164, 0.8864]]}, "structure_after_r2scan": {"lattice_angstrom": [[11.46, 0.0, 0.0], [-5.73, 9.924, 0.0], [0.0, 0.0, 25.006]], "sites_fractional": [["Mo", 0.1323, 0.6041, 0.0743], ["Se", 0.798, 0.271, 0.0078], ["Se", 0.799, 0.2706, 0.1408], ["Mo", 0.2984, 0.9369, 0.0739], ["Se", 0.9654, 0.602, 0.0073], ["Se", 0.9652, 0.6042, 0.1402], ["Mo", 0.1313, 0.1031, 0.0734], ["Se", 0.7982, 0.7699, 0.0062], ["Se", 0.7976, 0.7697, 0.1386], ["Mo", 0.299, 0.4375, 0.0743], ["Se", 0.9661, 0.1054, 0.0067], ["Se", 0.9648, 0.1042, 0.1392], ["Mo", 0.4656, 0.771, 0.0738], ["Se", 0.1334, 0.4381, 0.008], ["Se", 0.132, 0.4371, 0.1407], ["Mo", 0.4656, 0.2706, 0.0743], ["Se", 0.1322, 0.9363, 0.0067], ["Se", 0.1312, 0.9364, 0.1398], ["Mo", 0.6315, 0.6032, 0.0732], ["Se", 0.2993, 0.2709, 0.0077], ["Se", 0.2976, 0.2693, 0.1405], ["Mo", 0.7984, 0.9375, 0.0728], ["Se", 0.4646, 0.6037, 0.0072], ["Se", 0.4663, 0.6045, 0.1403], ["Mo", 0.6317, 0.1035, 0.0742], ["Se", 0.2985, 0.7705, 0.0073], ["Se", 0.2992, 0.7709, 0.1406], ["Mo", 0.7984, 0.4373, 0.0742], ["Se", 0.4649, 0.104, 0.0082], ["Se", 0.4647, 0.1033, 0.1408], ["Mo", 0.9651, 0.7697, 0.073], ["Se", 0.6319, 0.4361, 0.0071], ["Se", 0.6319, 0.438, 0.1406], ["Mo", 0.9655, 0.2711, 0.0736], ["Se", 0.631, 0.9377, 0.0069], ["Se", 0.6329, 0.9369, 0.1403], ["O", 0.7792, 0.5933, 0.5275], ["Ta", 0.3785, 0.7722, 0.7581], ["O", 0.9889, 0.7105, 0.2687], ["Ta", 0.9244, 0.745, 0.5512], ["O", 0.7736, 0.0602, 0.5718], ["Ta", 0.7753, 0.2036, 0.62], ["O", 0.6105, 0.5796, 0.8556], ["O", 0.8343, 0.0501, 0.3111], ["O", 0.5053, 0.8811, 0.5624], ["O", 0.3671, 0.1265, 0.5247], ["Ta", 0.1933, 0.0026, 0.4976], ["O", 0.4563, 0.4136, 0.5094], ["O", 0.0942, 0.9502, 0.5637], ["O", 0.8016, 0.9544, 0.7449], ["O", 0.6533, 0.8292, 0.3649], ["O", 0.5306, 0.4056, 0.6098], ["Ta", 0.7353, 0.0726, 0.7356], ["Ta", 0.9255, 0.574, 0.649], ["Ta", 0.157, 0.753, 0.4355], ["O", 0.5462, 0.6684, 0.548], ["O", 0.0575, 0.2324, 0.2781], ["O", 0.1167, 0.6019, 0.4744], ["O", 0.5603, 0.8952, 0.7198], ["La", 0.0131, 0.1437, 0.5605], ["O", 0.1687, 0.0054, 0.6853], ["O", 0.8748, 0.7192, 0.6263], ["La", 0.6313, 0.3558, 0.5343], ["Ta", 0.4215, 0.0254, 0.8333], ["Ta", 0.604, 0.6397, 0.3471], ["O", 0.043, 0.1052, 0.3786], ["Ta", 0.4625, 0.8057, 0.3521], ["Ta", 0.8858, 0.6744, 0.3323], ["O", 0.5606, 0.9865, 0.3894], ["O", 0.3852, 0.163, 0.8081], ["Ta", 0.6856, 0.0796, 0.4418], ["O", 0.743, 0.2516, 0.4044], ["La", 0.0307, 0.1937, 0.8472], ["O", 0.9573, 0.8747, 0.341], ["O", 0.2694, 0.3367, 0.8692], ["O", 0.924, 0.4521, 0.781], ["O", 0.8196, 0.5517, 0.7082], ["O", 0.9458, 0.7075, 0.8926], ["O", 0.2866, 0.8746, 0.5075], ["O", 0.1362, 0.3721, 0.7714], ["O", 0.8374, 0.8639, 0.5343], ["La", 0.7975, 0.5518, 0.8203], ["Ta", 0.4407, 0.9991, 0.5485], ["La", 0.3557, 0.0431, 0.3402], ["Ta", 0.0806, 0.2544, 0.4261], ["O", 0.3094, 0.7675, 0.3955], ["O", 0.072, 0.7445, 0.6843], ["O", 0.2046, 0.0863, 0.2935], ["O", 0.5128, 0.5853, 0.4208], ["O", 0.8223, 0.1375, 0.8946], ["O", 0.9471, 0.3095, 0.5873], ["Ta", 0.074, 0.4828, 0.7483], ["O", 0.1145, 0.1015, 0.7777], ["O", 0.6829, 0.1895, 0.6901], ["O", 0.0975, 0.0943, 0.4794], ["La", 0.1244, 0.5072, 0.5522], ["O", 0.5492, 0.4472, 0.3526], ["O", 0.2405, 0.9248, 0.862], ["Ta", 0.6652, 0.8599, 0.5517], ["Ta", 0.0501, 0.8663, 0.8595], ["Ta", 0.5825, 0.7392, 0.6893], ["O", 0.8531, 0.1321, 0.6717], ["O", 0.9752, 0.7989, 0.7916], ["O", 0.6898, 0.8372, 0.631], ["Ta", 0.0313, 0.0481, 0.3029], ["La", 0.8755, 0.2666, 0.3195], ["Ta", 0.7255, 0.1902, 0.8547], ["O", 0.0189, 0.6447, 0.5772], ["O", 0.8015, 0.4737, 0.3358], ["O", 0.0303, 0.6908, 0.3807], ["O", 0.5888, 0.2031, 0.3186], ["O", 0.7706, 0.679, 0.3921], ["La", 0.4268, 0.4458, 0.8001], ["O", 0.0109, 0.9938, 0.8827], ["O", 0.441, 0.2282, 0.3955], ["O", 0.8713, 0.1203, 0.4395], ["O", 0.317, 0.7653, 0.6841], ["O", 0.2715, 0.3342, 0.4203], ["O", 0.0385, 0.4981, 0.6731], ["O", 0.6336, 0.4024, 0.4447], ["O", 0.79, 0.399, 0.6194], ["O", 0.224, 0.9563, 0.4232], ["La", 0.9197, 0.851, 0.7098], ["O", 0.4306, 0.8858, 0.2979], ["O", 0.5998, 0.4131, 0.7771], ["O", 0.7277, 0.664, 0.2924], ["O", 0.0744, 0.3144, 0.4972], ["O", 0.3269, 0.9631, 0.7452], ["O", 0.0427, 0.3553, 0.38], ["O", 0.2579, 0.404, 0.581], ["Ta", 0.264, 0.1175, 0.747], ["O", 0.363, 0.2845, 0.7172], ["O", 0.542, 0.1035, 0.8887], ["O", 0.423, 0.8557, 0.8245], ["O", 0.3432, 0.9694, 0.6148], ["O", 0.436, 0.6476, 0.7543], ["Ta", 0.4592, 0.4054, 0.4315], ["O", 0.6009, 0.1581, 0.5891], ["O", 0.1967, 0.6523, 0.7782], ["La", 0.8654, 0.8982, 0.4267], ["O", 0.0309, 0.8018, 0.4816], ["O", 0.4615, 0.592, 0.6479], ["O", 0.9535, 0.944, 0.2386], ["O", 0.4456, 0.6433, 0.3211], ["O", 0.0461, 0.4167, 0.885], ["O", 0.684, 0.6817, 0.7217], ["O", 0.6653, 0.9114, 0.4774], ["O", 0.8421, 0.19, 0.7922], ["O", 0.5971, 0.0936, 0.7904], ["Ta", 0.4438, 0.4923, 0.5804], ["Ta", 0.2469, 0.8841, 0.6762], ["O", 0.7821, 0.3646, 0.8713], ["Ta", 0.6385, 0.3341, 0.3707], ["O", 0.5829, 0.1079, 0.4925], ["La", 0.6058, 0.3513, 0.6939], ["H", 0.0024, 0.7749, 0.241], ["H", 0.1496, 0.3031, 0.2734], ["H", 0.7575, 0.9643, 0.3228], ["H", 0.8605, 0.8736, 0.2369], ["H", 0.3001, 0.324, 0.9037], ["H", 0.9641, 0.4231, 0.8882], ["H", 0.1211, 0.508, 0.8854], ["H", 0.6193, 0.6344, 0.8863]]}, "definitions": "The barrier for holes is the channel's valence edge less the insulator's, and that for electrons is the insulator's conduction edge less the channel's. By our own rule, the glass's valence edge passes over one filled level for every 20 anions, which in oxides usually puts it 0.2 to 0.7 eV under the highest, and with nitrogen can put it further. Its conduction edge passes over up to as many empty levels that are spread over fewer than ten atoms.", "run_times": ["r²SCAN and HSE06 on the channel in our DFT code, 2 runs (3 to 12 atoms): 10 to 58 s each on 16 vCPUs (AMD EPYC).", "melt, quench and vibrations of the glass with PET-MAD, 6 runs (96 atoms): 793 to 2,011 s each on 4 vCPUs (AMD EPYC, Intel Xeon).", "r²SCAN relaxation of the glass in our DFT code, 6 runs (96 atoms): 142 to 574 s each on 16 vCPUs (AMD EPYC, Intel Xeon).", "levels of the glass in our DFT code, once with HSE06 and twice with dielectric-dependent PBE0, 6 runs (96 atoms): 222 to 411 s each on 16 vCPUs (AMD EPYC, Intel Xeon).", "melt and quench of the film with PET-MAD, 16 runs (127 atoms): 1,519 to 6,025 s each on 4 vCPUs (AMD EPYC).", "relaxation of the sheet on the film with PET-MAD and D3, 16 runs (163 atoms): 392 to 1,162 s each on 4 vCPUs (AMD EPYC).", "r²SCAN+rVV10 relaxation of the stack in our DFT code, 16 runs (163 atoms): 99 to 319 s each on 16 vCPUs (AMD EPYC, Intel Xeon)."]}